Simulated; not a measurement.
{"material": "HfSSe on PdSe₂", "family": "stacked monolayers of transition-metal dichalcogenides", "design": {"first": "PdSe2", "second": "HfSSe"}, "what": "The band offsets of one monolayer on another. The barrier for an electron is the second sheet's conduction edge less the first's, and for a hole the first's valence edge less the second's. Where a sheet's two faces are of different elements, the one named last faces the other sheet. A polar sheet's free structure may be given either way up. No sheet's stability was tested. Structures are Cartesian, in Å.", "method": "The programs are VASP 6.6.1 (our patched build r9) and our DFT code, both without spin polarisation. Each free sheet is relaxed in r²SCAN+rVV10 in VASP, within its structure type, after a rough relaxation in PBEsol. Its band edges against the vacuum are from HSE06 in VASP, plus a shift by spin–orbit coupling. Its r²SCAN edges, which are given for comparison, are also VASP's, without the coupling. For PdSe₂, the spin–orbit shift is from r²SCAN in VASP. For HfSSe, the spin–orbit shift is from r²SCAN in VASP. The rise in the vacuum level across HfSSe is from HSE06 in VASP, without the coupling. A slightly strained common cell gives the spacing, the binding and the dipole that joining makes, which is added to the offsets. The stack is relaxed in r²SCAN+rVV10 in VASP, with no dipole correction, and then in our DFT code, with a dipole correction, to forces of 0.03 eV/Å. Its binding and dipole are from single points in r²SCAN+rVV10 in our DFT code, with a dipole correction and without spin–orbit coupling. The common cell stands for a twisted or incommensurate stack, on which the spacing and binding depend. The sheets' mixing of states and screening of each other are left out, as are excitons, and an alloy is one ordered cell. The check against measurements used only VASP, with spin–orbit shifts from r²SCAN, so the steps in our DFT code are untested against measurement.", "check_against_measurements": {"summary": "Five measured barriers for electrons, all between dichalcogenides of Mo, W or Pt, were missed by 0.07 eV on average, and the difference between two that share a sheet by 0.13 eV, against 0.29 for predicting no change. Three are differences of excitons' energies that neglect their binding, so are probably too small (Baranowski 2017, Catanzaro 2023, Zhao 2024), one is converted from a valence offset (Li 2021, with Goryca 2019's gaps), and the only one from tunnelling spectra was missed by 0.26 eV (Zhang 2025). No polar sheet, no sheet of Zr, Hf or Pd, and no gap or binding energy was checked.", "properties": {"barrier for electrons": {"bar": "missed, with only five measured junctions and four independent changes, where it asks for six of each (their error in a change was 0.13 eV, against 0.29 for predicting none)", "least_change_taken_as_resolved": "0.3 eV"}}, "failed": {"barrier for holes": "an error in a change of 1.12 eV, against a bar of 0.35 and 1.07 for predicting no change, mostly through three doubtful measurements among nine"}}, "caution": "Some of these results are doubtful; see the notes after them.", "first": {"name": "PdSe2", "formula": "PdSe2", "structure_type": "pentagons, like PdSe₂", "edges_against_the_facing_vacuum_eV": {"r2SCAN": {"valence": -5.602, "conduction": -3.962}, "HSE06": {"valence": -6.01, "conduction": -3.734}, "HSE06_with_spin_orbit_shift": {"valence": -6.001, "conduction": -3.749}}, "edges_in_this_cell's_zone": ["0.42 Å⁻¹ from Γ", "0.58 Å⁻¹ from Γ"], "gap_eV": 2.252, "least_direct_gap_eV": 2.351, "vacuum_rise_from_far_to_facing_side_eV": 0.0, "before_relaxing": {"symbols": ["Pd", "Pd", "Se", "Se", "Se", "Se"], "cell": [[5.7498, 0.0, 0.0], [0.0, 5.8793, 0.0], [0.0, 0.0, 15.3986]], "positions": [[0.0, 0.0, 7.6993], [2.8749, 2.93965, 7.6993], [2.242422, -0.67612, 7.0], [-2.242422, 0.67612, 8.3986], [0.632478, 2.26353, 7.0], [-0.632478, -2.26353, 8.3986]]}, "relaxed": {"symbols": ["Pd", "Pd", "Se", "Se", "Se", "Se"], "cell": [[5.646176, 0.0, 0.0], [0.0, 5.847984, 0.0], [0.0, 0.0, 15.520992]], "positions": [[0.0, 0.0, 7.760496], [2.823088, 2.923992, 7.760496], [2.21653, 5.15414, 7.0], [3.429645, 0.693845, 8.520992], [0.606557, 2.230148, 7.0], [5.039618, 3.617837, 8.520992]]}}, "second": {"name": "HfSSe", "formula": "HfSeS", "structure_type": "octahedra, like CdI₂", "edges_against_the_facing_vacuum_eV": {"r2SCAN": {"valence": -6.143, "conduction": -4.984}, "HSE06": {"valence": -6.394, "conduction": -4.838}, "HSE06_with_spin_orbit_shift": {"valence": -6.246, "conduction": -4.835}}, "edges_in_this_cell's_zone": ["Γ", "M"], "gap_eV": 1.411, "least_direct_gap_eV": 2.289, "vacuum_rise_from_far_to_facing_side_eV": 0.069, "before_relaxing": {"symbols": ["S", "Hf", "Se"], "cell": [[3.6465, 0.0, 0.0], [-1.82325, 3.157962, 0.0], [0.0, 0.0, 17.129279]], "positions": [[-0.0, 2.105308, 7.0], [0.0, 0.0, 8.438812], [1.82325, 1.052654, 10.129279]]}, "relaxed": {"symbols": ["S", "Hf", "Se"], "cell": [[3.689182, 0.0, 0.0], [-1.844591, 3.194925, 0.0], [0.0, 0.0, 16.992775]], "positions": [[-0.0, 2.12995, 7.0], [-0.0, 0.0, 8.385896], [1.844591, 1.064975, 9.992775]]}}, "alignment": "type II, with electrons in HfSSe and holes in PdSe₂, 1.19 eV apart", "barriers_from_first_into_second_eV": {"electron": -1.058, "hole": 0.217}, "stack": {"principal_strains": [[0.0124, -0.0065], [0.0066, -0.012]], "spacing_A": 3.214, "rigid_binding_meV_per_A2": 14.9, "rise_of_second_sheet_by_the_dipole_eV": 0.028, "before_relaxing": {"symbols": ["Pd", "Pd", "Se", "Se", "Se", "Se", "Pd", "Pd", "Se", "Se", "Se", "Se", "Pd", "Pd", "Se", "Se", "Se", "Se", "Pd", "Pd", "Se", "Se", "Se", "Se", "Pd", "Pd", "Se", "Se", "Se", "Se", "Pd", "Pd", "Se", "Se", "Se", "Se", "S", "Hf", "Se", "S", "Hf", "Se", "S", "Hf", "Se", "S", "Hf", "Se", "S", "Hf", "Se", "S", "Hf", "Se", "S", "Hf", "Se", "S", "Hf", "Se", "S", "Hf", "Se", "S", "Hf", "Se", "S", "Hf", "Se", "S", "Hf", "Se", "S", "Hf", "Se", "S", "Hf", "Se", "S", "Hf", "Se", "S", "Hf", "Se", "S", "Hf", "Se"], "cell": [[13.145451, 0.0, 0.0], [-5.625232, 15.159446, 0.0], [0.0, 0.0, 21.789767]], "positions": [[-0.305876, 12.632872, 7.760496], [1.100432, 8.84301, 7.760496], [3.39828, 8.422343, 7.0], [-1.197415, 9.263678, 8.520992], [1.453384, 11.126505, 7.0], [0.747481, 6.559516, 8.520992], [5.01348, 10.106297, 7.760496], [6.419788, 6.316436, 7.760496], [8.717636, 5.895769, 7.0], [4.121941, 6.737104, 8.520992], [6.77274, 8.599931, 7.0], [6.066837, 4.032942, 8.520992], [-2.812616, 7.579723, 7.760496], [-1.406308, 3.789862, 7.760496], [0.89154, 3.369194, 7.0], [9.441297, 4.210529, 8.520992], [-1.053356, 6.073356, 7.0], [11.386193, 1.506367, 8.520992], [2.50674, 5.053149, 7.760496], [3.913048, 1.263287, 7.760496], [6.210896, 0.84262, 7.0], [1.615201, 1.683955, 8.520992], [4.266, 3.546782, 7.0], [-2.065135, 14.139239, 8.520992], [7.826096, 2.526574, 7.760496], [3.607172, 13.896159, 7.760496], [5.90502, 13.475492, 7.0], [1.309325, 14.316827, 8.520992], [9.585356, 1.020208, 7.0], [3.254221, 11.612665, 8.520992], [0.0, 0.0, 7.760496], [-4.218924, 11.369585, 7.760496], [-1.921076, 10.948917, 7.0], [6.628681, 11.790252, 8.520992], [-3.865972, 13.653079, 7.0], [8.573577, 9.08609, 8.520992], [9.405701, 1.358976, 14.789767], [10.91624, 2.845196, 13.403871], [8.891365, 3.439684, 11.796992], [7.862691, 7.601101, 14.789767], [9.37323, 9.087321, 13.403871], [7.348355, 9.681809, 11.796992], [6.86649, 4.034173, 14.789767], [8.377028, 5.520393, 13.403871], [6.352153, 6.114881, 11.796992], [5.870288, 0.467244, 14.789767], [7.380826, 1.953464, 13.403871], [5.355951, 2.547952, 11.796992], [5.32348, 10.276297, 14.789767], [6.834018, 11.762518, 13.403871], [4.809143, 12.357006, 11.796992], [4.327278, 6.709369, 14.789767], [5.837816, 8.195589, 13.403871], [3.812941, 8.790077, 11.796992], [3.331077, 3.14244, 14.789767], [4.841615, 4.628661, 13.403871], [2.81674, 5.223149, 11.796992], [-3.290357, 14.734958, 14.789767], [3.845413, 1.061732, 13.403871], [1.820538, 1.65622, 11.796992], [2.784268, 12.951494, 14.789767], [4.294806, 14.437714, 13.403871], [2.269931, 15.032202, 11.796992], [1.788066, 9.384565, 14.789767], [3.298605, 10.870786, 13.403871], [1.27373, 11.465274, 11.796992], [0.791865, 5.817637, 14.789767], [2.302403, 7.303857, 13.403871], [0.277528, 7.898345, 11.796992], [-0.204337, 2.250708, 14.789767], [1.306202, 3.736929, 13.403871], [-0.718673, 4.331417, 11.796992], [6.319681, 13.843226, 14.789767], [0.31, 0.17, 13.403871], [11.430576, 0.764488, 11.796992], [-0.751145, 12.059762, 14.789767], [0.759393, 13.545982, 13.403871], [-1.265482, 14.14047, 11.796992], [-1.747347, 8.492833, 14.789767], [-0.236809, 9.979053, 13.403871], [-2.261684, 10.573542, 11.796992], [10.401903, 4.925905, 14.789767], [-1.23301, 6.412125, 13.403871], [9.887566, 7.006613, 11.796992], [8.858893, 11.16803, 14.789767], [-2.77602, 12.65425, 13.403871], [8.344556, 13.248738, 11.796992]]}, "relaxed": {"symbols": ["Pd", "Pd", "Se", "Se", "Se", "Se", "Pd", "Pd", "Se", "Se", "Se", "Se", "Pd", "Pd", "Se", "Se", "Se", "Se", "Pd", "Pd", "Se", "Se", "Se", "Se", "Pd", "Pd", "Se", "Se", "Se", "Se", "Pd", "Pd", "Se", "Se", "Se", "Se", "S", "Hf", "Se", "S", "Hf", "Se", "S", "Hf", "Se", "S", "Hf", "Se", "S", "Hf", "Se", "S", "Hf", "Se", "S", "Hf", "Se", "S", "Hf", "Se", "S", "Hf", "Se", "S", "Hf", "Se", "S", "Hf", "Se", "S", "Hf", "Se", "S", "Hf", "Se", "S", "Hf", "Se", "S", "Hf", "Se", "S", "Hf", "Se", "S", "Hf", "Se"], "cell": [[13.145451, 0.0, 0.0], [-5.625232, 15.159446, 0.0], [0.0, 0.0, 21.839789]], "positions": [[-0.271498, 12.220463, 7.891722], [1.156323, 8.437132, 7.968335], [3.442695, 8.051087, 7.198048], [-1.153485, 8.854196, 8.6709], [1.499075, 10.712657, 7.182889], [0.807928, 6.125083, 8.66292], [5.061588, 9.718957, 7.957848], [6.492451, 5.928282, 7.840967], [8.772116, 5.558332, 7.027878], [4.208308, 6.312309, 8.634096], [6.812048, 8.238673, 7.144901], [6.15995, 3.62272, 8.529968], [-2.754368, 7.182255, 7.881478], [-1.335873, 3.398466, 7.730105], [0.964805, 3.019692, 7.011466], [9.517414, 3.790709, 8.44061], [-0.970553, 5.722238, 7.101951], [11.427167, 1.089574, 8.393404], [2.575891, 4.650106, 7.871718], [3.956328, 0.858998, 7.802003], [6.239869, 0.430256, 7.064101], [1.639451, 1.246899, 8.451164], [4.319919, 3.155018, 7.067606], [-2.063797, 13.729339, 8.549197], [7.884287, 2.109974, 7.745139], [3.644573, 13.490667, 7.831063], [5.921258, 13.031923, 7.042305], [1.349887, 13.912346, 8.588349], [9.595797, 0.580403, 6.941264], [3.300997, 11.235709, 8.676241], [0.037808, -0.431597, 7.70224], [-4.173758, 10.958769, 7.886007], [-1.878453, 10.534158, 7.142453], [6.687417, 11.423106, 8.632424], [-3.82531, 13.203966, 7.006625], [8.623152, 8.670984, 8.646724], [9.380657, 1.616652, 14.852505], [10.87447, 3.132954, 13.465638], [8.845499, 3.702434, 11.851745], [7.83004, 7.905033, 14.74401], [9.344063, 9.372988, 13.329749], [7.304631, 9.974946, 11.732987], [6.836454, 4.339604, 14.828503], [8.340633, 5.808548, 13.402451], [6.315756, 6.370939, 11.764359], [5.848423, 0.712054, 14.855349], [7.337821, 2.238868, 13.481898], [5.310846, 2.814221, 11.864229], [5.288417, 10.551889, 14.721456], [6.799775, 12.054081, 13.345932], [4.768075, 12.685415, 11.742697], [4.303667, 7.014689, 14.769878], [5.801961, 8.47812, 13.336077], [3.767837, 9.059837, 11.721764], [3.305549, 3.44038, 14.853911], [4.805826, 4.912192, 13.422286], [2.767803, 5.477611, 11.811276], [-3.322827, 14.965364, 14.823738], [3.804021, 1.351206, 13.492924], [1.793627, 1.955364, 11.869902], [2.75961, 13.19208, 14.772713], [4.25608, 14.727332, 13.42265], [2.235585, 15.359076, 11.82301], [1.757468, 9.676972, 14.731638], [3.265713, 11.15395, 13.325388], [1.223146, 11.784609, 11.735719], [0.759639, 6.124897, 14.800297], [2.272876, 7.588225, 13.375611], [0.244081, 8.168232, 11.763165], [-0.235546, 2.522706, 14.854572], [1.261376, 4.022144, 13.462697], [-0.757763, 4.59004, 11.815707], [6.291762, 14.081775, 14.795121], [0.273789, 0.457409, 13.445637], [11.398382, 1.073743, 11.850678], [-0.789049, 12.316375, 14.75485], [0.727426, 13.833794, 13.405122], [-1.291055, 14.480546, 11.812568], [-1.782983, 8.789814, 14.73866], [-0.273522, 10.268908, 13.336281], [-2.301694, 10.879435, 11.714347], [10.37082, 5.231176, 14.811549], [-1.265624, 6.693478, 13.386775], [9.855896, 7.265751, 11.756113], [8.825957, 11.434149, 14.73158], [-2.81264, 12.940501, 13.358264], [-4.838443, 13.580117, 11.754703]]}}, "notes_on_the_results": {"warnings": ["One barrier is too near zero for this method to settle the type of alignment."]}, "run_times": ["relaxation in r²SCAN+rVV10, in our DFT code (87 atoms): 138 s on 16 vCPUs (AMD EPYC).", "single point in r²SCAN+rVV10, in our DFT code, 3 runs (36 to 87 atoms): 23 to 45 s each on 16 vCPUs (AMD EPYC)."]}